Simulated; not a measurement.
{"formula": "CaPdVO5", "space_group": "P-1", "property": "relaxed structure and formation energy", "method": {"name": "r²SCAN", "program": "dft", "known_error": "On oxides and halides in our tests, it missed measured formation enthalpies by 0.07 eV per atom and volumes by 1% on average. Its competing phases and elements may have used any of our builds. Put on one zero, their energies agreed within 0.13 meV per atom in nine of ten, but about one magnetic run in fifty ended in another state."}, "notes": ["A learned potential took the relaxation's first steps, and DFT finished it. No distortion of lower symmetry was looked for, except any that an order of spins or orbitals brings, so the crystal may be unstable against one.", "The hull is built from a list of measured and predicted phases of these elements, in the same method. Most of those were relaxed by a learned potential and then loosely by DFT, which in a few left the potential's cell as it was.", "In our tests the cohesive energies of 22 transition metals missed by 0.4 eV per atom on average, and a compound carries its elements' errors in proportion.", "A label such as Pd1 counts that element's sites, in the structure's order.", "The formation energy is relative to fcc Ca, fcc Pd (ferromagnetic in r²SCAN, unlike the real metal; the moments lower that metal by about 10 meV per Pd atom), bcc V and O₂ molecules.", "Our list of phases has no other structure of this formula, so none was compared.", "Its gap is called direct or indirect in the zone of the magnetic cell, which is twice as large as the crystal's primitive cell and folds its bands.", "r²SCAN can choose the wrong magnetic order, or give one to a crystal that really has none."], "caution": "Some of these results are doubtful; see the notes after them.", "structure": {"cell": {"a": 5.681, "b": 6.022, "c": 6.915, "alpha": 107.04, "beta": 97.72, "gamma": 111.11}, "sites": [["Ca", "2i", 0.3541, 0.6986, 0.2341], ["Pd", "1a", 0, 0, 0], ["Pd", "1b", 0, 0, 0.5], ["V", "2i", 0.3284, 0.6583, 0.7459], ["O", "2i", 0.0694, 0.6502, 0.852], ["O", "2i", 0.085, 0.9125, 0.2418], ["O", "2i", 0.2862, 0.3588, 0.5925], ["O", "2i", 0.3704, 0.8475, 0.606], ["O", "2i", 0.3992, 0.2428, 0.0451]], "relaxed_in": "r²SCAN", "before_relaxation": {"source": "a calculated one from the Alexandria database", "space_group": "C2/c", "cell": {"a": 6.795, "b": 9.93, "c": 6.972, "beta": 112.75}, "sites": [["Ca", "4e", 0, 0.3209, 0.25], ["Pd", "4a", 0, 0, 0], ["V", "4e", 0, 0.6508, 0.25], ["O", "4e", 0, 0.0857, 0.25], ["O", "8f", 0.1172, 0.2496, 0.6201], ["O", "8f", 0.1819, 0.4613, 0.9267]]}}, "values": {"formation_energy_eV_per_atom": -2.151, "energy_above_hull_meV_per_atom": 82, "cohesive_energy_eV_per_atom": 5.28, "band_gap_eV": 0.23, "gap_is_direct": false, "least_direct_gap_eV": 0.35, "density_g_per_cm3": 4.53, "volume_Å3_per_atom": 12.7, "magnetic_order": "antiferromagnetic", "kind_of_order_is_decided_in_this_method": false, "net_moment_μB_per_formula_unit": 0.0, "dimensions_of_bonding": 3, "is_polar": false, "nearest_neighbours_Å": {"V–O": 1.67, "Pd–O": 1.89, "Ca–O": 2.32}, "neighbours": {"Ca": "8 O at 2.32 to 2.79 Å", "Pd1": "6 O (2 at 1.95, 2 at 2.13 and 2 at 2.25 Å) [PdO₆ octahedron, uneven bonds, angles 78 to 102°]", "Pd2": "6 O (2 at 1.89, 2 at 2.03 and 2 at 2.68 Å) [PdO₄ square]", "V": "4 O at 1.67 to 1.75 Å [VO₄ tetrahedron, angles 104 to 114°]", "O1": "1 V at 1.72 Å, 1 Pd at 2.25 Å and 2 Ca at 2.41 and 2.78 Å", "O2": "2 Pd at 1.89 and 1.95 Å (129° apart) and 1 Ca at 2.32 Å", "O3": "1 V at 1.71 Å, 1 Pd at 2.03 Å (V–O–Pd 135°) and 1 Ca at 2.41 Å", "O4": "1 V at 1.67 Å, 2 Ca at 2.41 and 2.44 Å and 1 Pd at 2.68 Å", "O5": "1 V at 1.75 Å, 1 Pd at 2.13 Å (V–O–Pd 129°) and 2 Ca at 2.57 and 2.79 Å"}, "shortest_distances_of_other_pairs_Å": {"Ca–V": 3.29, "Ca–Pd": 3.4, "Pd–Pd": 3.46, "Pd–V": 3.46, "Ca–Ca": 3.96}, "lowest_mixture_of_other_formulas": [{"formula": "Ca2V2O7", "space_group": "P-1", "share_of_atoms": 0.688, "formation_energy_eV_per_atom": -3.016, "structure_is_from": "the Materials Project"}, {"formula": "Pd2O3", "space_group": "Cmmm", "share_of_atoms": 0.312, "formation_energy_eV_per_atom": -0.51, "structure_is_from": "OQMD"}], "energy_above_that_mixture_meV_per_atom": 82}, "notes_on_the_results": {"notes": ["The lowest orders lie so close that the rougher and the final runs rank them differently, so the kind of order isn't decided.", "The crystal's relaxation began in space group C2/c with 16 atoms in the primitive cell, and didn't keep that symmetry.", "Through its 8 O, Ca shares edges with 3 Ca, 4 Pd and 2 V, and corners with 1 Pd and 3 V. Through its 6 O, Pd1 shares edges with 4 Ca, and corners with 2 Ca, 2 Pd (Pd–O–Pd 129°) and 4 V. Through its 6 O, Pd2 shares edges with 4 Ca, and corners with 2 Pd (Pd–O–Pd 129°) and 4 V. Through its 4 O, V shares edges with 2 Ca, and corners with 3 Ca and 4 Pd.", "Against the structure on which the magnetic orders were first compared, the lowest one's relaxation strains the crystal by up to 6.0% and shifts atoms by up to 0.31 Å.", "Without a U, the gap in r²SCAN of a compound with moments on an open d shell can be several times too narrow."]}, "run_times": {"relaxation_and_ground_state": ["The learned potential PET-OMat, first guess at the structure, which DFT may not use (16 atoms): 11 s on 4 vCPUs (AMD EPYC).", "r²SCAN single point, 2 runs (16 atoms): 15 s (150 k-points, light settings) and 17 s (45 k-points, spin-polarised) on 4 vCPUs (AMD EPYC).", "r²SCAN single point, 23 runs (spin-polarised): from 8 s (16 atoms, 150 k-points, light settings) to 2.3 min (64 atoms, 128 k-points) on 16 vCPUs, summing to 14 min.", "r²SCAN relaxation, 5 runs (spin-polarised): from 19 s (16 atoms, 192 k-points, 2 steps) to 14 min (64 atoms, 128 k-points, 21 steps) on 16 vCPUs, summing to 17 min.", "r²SCAN single point with band energies, 3 runs (32 atoms, 256 k-points, spin-polarised): from 83 s (bands at 30 k-points) to 2.8 min (bands at 215 k-points) on 16 vCPUs (AMD EPYC), summing to 5.9 min.", "Together these used 10 vCPU-hours."]}}